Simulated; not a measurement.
{"material": "amorphous Ga₀.₇Zr₀.₃O₁.₄₁N₀.₁₆ on GaN", "family": "amorphous insulators on GaN and silicon carbide", "design": {"channel": "GaN", "host": "Ga", "guest": "Zr", "share": 0.3, "nitrogen": 0.1}, "what": "one periodic stack of amorphous Ga₀.₇Zr₀.₃O₁.₄₁N₀.₁₆ and GaN(0001), with two interfaces", "formula": "Ga152Zr14H18N128O73", "method": "Quenched from the melt with the learned potential PET-MAD, and partly relaxed in r²SCAN with the channel's inner planes held. The barriers use this stack's line-up, HSE06 edges for the channel, and dielectric-dependent PBE0 edges for the vibrating glass. The channel is two mirrored halves, whose backs are capped with hydrogen and face each other across a gap.", "check_against_measurements": {"summary": "Barriers for holes were compared with 18 photoemission values from three groups, mostly of simple oxides on GaN. A change of insulator within one group's values was 0.63 eV off, against 1.03 eV for predicting no change, but among the metal oxides alone it was hardly better than predicting no change. Barriers for electrons failed the same check (1.6 eV off, no better than no change), and oxynitrides, the interface's own dipole and the other properties are unchecked.", "properties": {"barrier for holes": {"bar": "missed, with an error in a change of 0.63 eV, where 0.5 was allowed and predicting no change gives 1.03", "least_change_taken_as_resolved": "0.65 eV"}}, "failed": {"barrier for electrons": "an error in a change of 1.63 eV, against a bar of 0.50 and 1.60 for predicting no change"}}, "known_limit": "Against 12 measured cases on GaN and SiC, ten of this method's conduction edges were within about 0.8 eV, as often high as low. MgO's was about 3 eV too low, and that of an oxide of Al and Ti 1.5 eV too high. So a change in the barrier for electrons between insulators was no better than predicting none.", "caveats": ["By our own rule, a cell is partly crystallised if its cations' strongest Bragg peak is over half a perfect crystal's. Glassy ones have 0.15 to 0.4 of it, and some lie between.", "The hybrid's gaps of these glasses can miss those of real films by about 2 eV either way. Silica's is 9.9 eV against a measured 8.9 (Afanas'ev and Stesmans, 2000), and MgO's barriers on GaN are 2.3 eV for holes and 0.1 for electrons, against a measured 1.2 and 2.8 (Supardan and colleagues, 2019)."], "against_photoemission": "This very pair wasn't compared. In the check's Ga₂O₃ on GaN, the insulator's conduction edge over the channel's valence edge is 0.38 eV below one group's measured value, and the barrier for holes is within 0.1 eV of one group's measured value. Nitrogen moves the valence edge, and this design may miss by another amount.", "quench_ps": 14.1, "partly_crystallised": false, "strongest_bragg_peak_of_the_cations": 0.303, "barriers_ev": {"electrons": 1.167, "holes": 0.371}, "r2scan_gap_at_one_k_point_ev": 1.807, "largest_force_left_ev_angstrom": 0.065, "structure_from_learned_potential": {"lattice_angstrom": [[9.567, 5.524, 0.0], [-9.567, 5.524, 0.0], [0.0, 0.0, 46.595]], "sites_fractional": [["Ga", 0.0067, 0.5003, 0.6002], ["Ga", 0.1719, 0.8345, 0.6028], ["Ga", 0.0038, 0.0029, 0.6003], ["Ga", 0.1735, 0.3364, 0.6006], ["Ga", 0.3388, 0.6724, 0.6027], ["Ga", 0.3391, 0.1684, 0.6022], ["Ga", 0.5051, 0.5026, 0.601], ["Ga", 0.6729, 0.8377, 0.6018], ["Ga", 0.506, 0.0015, 0.6024], ["Ga", 0.6724, 0.3357, 0.6007], ["Ga", 0.8373, 0.67, 0.6006], ["Ga", 0.8426, 0.1708, 0.604], ["N", 0.1705, 0.6692, 0.5883], ["N", 0.3382, 0.0011, 0.5887], ["N", 0.1732, 0.1692, 0.5878], ["N", 0.3394, 0.506, 0.5882], ["N", 0.5064, 0.8368, 0.5882], ["N", 0.5046, 0.335, 0.5879], ["N", 0.6704, 0.6699, 0.5879], ["N", 0.8374, 0.0036, 0.5881], ["N", 0.6745, 0.1686, 0.5889], ["N", 0.8394, 0.5027, 0.588], ["N", 0.0055, 0.835, 0.5882], ["N", 0.0059, 0.3345, 0.5877], ["Ga", 0.1675, 0.6674, 0.5464], ["Ga", 0.334, 0.0001, 0.5467], ["Ga", 0.1678, 0.1671, 0.5462], ["Ga", 0.3341, 0.5014, 0.5464], ["Ga", 0.5008, 0.8338, 0.5466], ["Ga", 0.5002, 0.3332, 0.5462], ["Ga", 0.6669, 0.6673, 0.5462], ["Ga", 0.8334, 0.0007, 0.5464], ["Ga", 0.668, 0.1664, 0.5468], ["Ga", 0.834, 0.5002, 0.5461], ["Ga", 0.0011, 0.8335, 0.5463], ["Ga", 0.0001, 0.3327, 0.5462], ["N", 0.0, 0.5, 0.5327], ["N", 0.1667, 0.8333, 0.5327], ["N", 0.0, 0.0, 0.5327], ["N", 0.1667, 0.3333, 0.5327], ["N", 0.3333, 0.6667, 0.5327], ["N", 0.3333, 0.1667, 0.5327], ["N", 0.5, 0.5, 0.5327], ["N", 0.6667, 0.8333, 0.5327], ["N", 0.5, 0.0, 0.5327], ["N", 0.6667, 0.3333, 0.5327], ["N", 0.8333, 0.6667, 0.5327], ["N", 0.8333, 0.1667, 0.5327], ["Ga", 0.0, 0.5, 0.4907], ["Ga", 0.1667, 0.8333, 0.4907], ["Ga", 0.0, 0.0, 0.4907], ["Ga", 0.1667, 0.3333, 0.4907], ["Ga", 0.3333, 0.6667, 0.4907], ["Ga", 0.3333, 0.1667, 0.4907], ["Ga", 0.5, 0.5, 0.4907], ["Ga", 0.6667, 0.8333, 0.4907], ["Ga", 0.5, 0.0, 0.4907], ["Ga", 0.6667, 0.3333, 0.4907], ["Ga", 0.8333, 0.6667, 0.4907], ["Ga", 0.8333, 0.1667, 0.4907], ["N", 0.1667, 0.6667, 0.4769], ["N", 0.3333, 1.0, 0.4769], ["N", 0.1667, 0.1667, 0.4769], ["N", 0.3333, 0.5, 0.4769], ["N", 0.5, 0.8333, 0.4769], ["N", 0.5, 0.3333, 0.4769], ["N", 0.6667, 0.6667, 0.4769], ["N", 0.8333, 1.0, 0.4769], ["N", 0.6667, 0.1667, 0.4769], ["N", 0.8333, 0.5, 0.4769], ["N", 0.0, 0.8333, 0.4769], ["N", 1.0, 0.3333, 0.4769], ["Ga", 0.1667, 0.6667, 0.4349], ["Ga", 0.3333, 1.0, 0.4349], ["Ga", 0.1667, 0.1667, 0.4349], ["Ga", 0.3333, 0.5, 0.4349], ["Ga", 0.5, 0.8333, 0.4349], ["Ga", 0.5, 0.3333, 0.4349], ["Ga", 0.6667, 0.6667, 0.4349], ["Ga", 0.8333, 1.0, 0.4349], ["Ga", 0.6667, 0.1667, 0.4349], ["Ga", 0.8333, 0.5, 0.4349], ["Ga", 0.0, 0.8333, 0.4349], ["Ga", 1.0, 0.3333, 0.4349], ["N", 0.0, 0.5, 0.4212], ["N", 0.1667, 0.8333, 0.4212], ["N", 0.0, 0.0, 0.4212], ["N", 0.1667, 0.3333, 0.4212], ["N", 0.3333, 0.6667, 0.4212], ["N", 0.3333, 0.1667, 0.4212], ["N", 0.5, 0.5, 0.4212], ["N", 0.6667, 0.8333, 0.4212], ["N", 0.5, 0.0, 0.4212], ["N", 0.6667, 0.3333, 0.4212], ["N", 0.8333, 0.6667, 0.4212], ["N", 0.8333, 0.1667, 0.4212], ["Ga", 0.0, 0.5, 0.3792], ["Ga", 0.1667, 0.8333, 0.3792], ["Ga", 0.0, 0.0, 0.3792], ["Ga", 0.1667, 0.3333, 0.3792], ["Ga", 0.3333, 0.6667, 0.3792], ["Ga", 0.3333, 0.1667, 0.3792], ["Ga", 0.5, 0.5, 0.3792], ["Ga", 0.6667, 0.8333, 0.3792], ["Ga", 0.5, 0.0, 0.3792], ["Ga", 0.6667, 0.3333, 0.3792], ["Ga", 0.8333, 0.6667, 0.3792], ["Ga", 0.8333, 0.1667, 0.3792], ["N", 0.1667, 0.6667, 0.3655], ["N", 0.3333, 1.0, 0.3655], ["N", 0.1667, 0.1667, 0.3655], ["N", 0.3333, 0.5, 0.3655], ["N", 0.5, 0.8333, 0.3655], ["N", 0.5, 0.3333, 0.3655], ["N", 0.6667, 0.6667, 0.3655], ["N", 0.8333, 1.0, 0.3655], ["N", 0.6667, 0.1667, 0.3655], ["N", 0.8333, 0.5, 0.3655], ["N", 0.0, 0.8333, 0.3655], ["N", 1.0, 0.3333, 0.3655], ["H", 0.3333, 1.0, 0.3436], ["H", 0.1667, 0.1667, 0.3436], ["H", 0.3333, 0.5, 0.3436], ["H", 0.5, 0.8333, 0.3436], ["H", 0.6667, 0.6667, 0.3436], ["H", 0.6667, 0.1667, 0.3436], ["H", 0.8333, 0.5, 0.3436], ["H", 0.0, 0.8333, 0.3436], ["H", 1.0, 0.3333, 0.3436], ["Ga", 0.9954, 0.4956, 0.0006], ["Ga", 0.1579, 0.8275, 1.0], ["Ga", 0.9931, 0.9908, 0.998], ["Ga", 0.1621, 0.3299, 0.0066], ["Ga", 0.3274, 0.6639, 0.0007], ["Ga", 0.3329, 0.1653, 0.9995], ["Ga", 0.501, 0.4971, 0.9994], ["Ga", 0.6608, 0.8289, 0.0006], ["Ga", 0.4935, 0.995, 0.0018], ["Ga", 0.6658, 0.3317, 0.9981], ["Ga", 0.8303, 0.6611, 0.0008], ["Ga", 0.8291, 0.1618, 0.9999], ["N", 0.1624, 0.6637, 0.0145], ["N", 0.3262, 0.9952, 0.0144], ["N", 0.1601, 0.1606, 0.0125], ["N", 0.3316, 0.4971, 0.013], ["N", 0.4953, 0.8281, 0.0145], ["N", 0.4996, 0.3306, 0.0135], ["N", 0.6644, 0.6655, 0.0139], ["N", 0.8307, 0.9964, 0.013], ["N", 0.6637, 0.1639, 0.0129], ["N", 0.8297, 0.4946, 0.0144], ["N", 0.995, 0.8307, 0.0141], ["N", 0.9943, 0.327, 0.0145], ["Ga", 0.1662, 0.6669, 0.0559], ["Ga", 0.332, 0.999, 0.0558], ["Ga", 0.1658, 0.1637, 0.0558], ["Ga", 0.3351, 0.5014, 0.0562], ["Ga", 0.4998, 0.833, 0.0561], ["Ga", 0.5007, 0.3329, 0.0553], ["Ga", 0.6669, 0.6669, 0.0557], ["Ga", 0.8335, 0.9996, 0.0553], ["Ga", 0.6664, 0.1672, 0.0553], ["Ga", 0.8325, 0.4991, 0.0558], ["Ga", 0.9997, 0.8331, 0.0557], ["Ga", 0.9978, 0.3328, 0.0567], ["N", 0.0, 0.5, 0.0695], ["N", 0.1667, 0.8333, 0.0695], ["N", 0.0, 0.0, 0.0695], ["N", 0.1667, 0.3333, 0.0695], ["N", 0.3333, 0.6667, 0.0695], ["N", 0.3333, 0.1667, 0.0695], ["N", 0.5, 0.5, 0.0695], ["N", 0.6667, 0.8333, 0.0695], ["N", 0.5, 0.0, 0.0695], ["N", 0.6667, 0.3333, 0.0695], ["N", 0.8333, 0.6667, 0.0695], ["N", 0.8333, 0.1667, 0.0695], ["Ga", 0.0, 0.5, 0.1115], ["Ga", 0.1667, 0.8333, 0.1115], ["Ga", 0.0, 0.0, 0.1115], ["Ga", 0.1667, 0.3333, 0.1115], ["Ga", 0.3333, 0.6667, 0.1115], ["Ga", 0.3333, 0.1667, 0.1115], ["Ga", 0.5, 0.5, 0.1115], ["Ga", 0.6667, 0.8333, 0.1115], ["Ga", 0.5, 0.0, 0.1115], ["Ga", 0.6667, 0.3333, 0.1115], ["Ga", 0.8333, 0.6667, 0.1115], ["Ga", 0.8333, 0.1667, 0.1115], ["N", 0.1667, 0.6667, 0.1252], ["N", 0.3333, 1.0, 0.1252], ["N", 0.1667, 0.1667, 0.1252], ["N", 0.3333, 0.5, 0.1252], ["N", 0.5, 0.8333, 0.1252], ["N", 0.5, 0.3333, 0.1252], ["N", 0.6667, 0.6667, 0.1252], ["N", 0.8333, 1.0, 0.1252], ["N", 0.6667, 0.1667, 0.1252], ["N", 0.8333, 0.5, 0.1252], ["N", 0.0, 0.8333, 0.1252], ["N", 1.0, 0.3333, 0.1252], ["Ga", 0.1667, 0.6667, 0.1672], ["Ga", 0.3333, 1.0, 0.1672], ["Ga", 0.1667, 0.1667, 0.1672], ["Ga", 0.3333, 0.5, 0.1672], ["Ga", 0.5, 0.8333, 0.1672], ["Ga", 0.5, 0.3333, 0.1672], ["Ga", 0.6667, 0.6667, 0.1672], ["Ga", 0.8333, 1.0, 0.1672], ["Ga", 0.6667, 0.1667, 0.1672], ["Ga", 0.8333, 0.5, 0.1672], ["Ga", 0.0, 0.8333, 0.1672], ["Ga", 1.0, 0.3333, 0.1672], ["N", 0.0, 0.5, 0.181], ["N", 0.1667, 0.8333, 0.181], ["N", 0.0, 0.0, 0.181], ["N", 0.1667, 0.3333, 0.181], ["N", 0.3333, 0.6667, 0.181], ["N", 0.3333, 0.1667, 0.181], ["N", 0.5, 0.5, 0.181], ["N", 0.6667, 0.8333, 0.181], ["N", 0.5, 0.0, 0.181], ["N", 0.6667, 0.3333, 0.181], ["N", 0.8333, 0.6667, 0.181], ["N", 0.8333, 0.1667, 0.181], ["Ga", 0.0, 0.5, 0.223], ["Ga", 0.1667, 0.8333, 0.223], ["Ga", 0.0, 0.0, 0.223], ["Ga", 0.1667, 0.3333, 0.223], ["Ga", 0.3333, 0.6667, 0.223], ["Ga", 0.3333, 0.1667, 0.223], ["Ga", 0.5, 0.5, 0.223], ["Ga", 0.6667, 0.8333, 0.223], ["Ga", 0.5, 0.0, 0.223], ["Ga", 0.6667, 0.3333, 0.223], ["Ga", 0.8333, 0.6667, 0.223], ["Ga", 0.8333, 0.1667, 0.223], ["N", 0.1667, 0.6667, 0.2367], ["N", 0.3333, 1.0, 0.2367], ["N", 0.1667, 0.1667, 0.2367], ["N", 0.3333, 0.5, 0.2367], ["N", 0.5, 0.8333, 0.2367], ["N", 0.5, 0.3333, 0.2367], ["N", 0.6667, 0.6667, 0.2367], ["N", 0.8333, 1.0, 0.2367], ["N", 0.6667, 0.1667, 0.2367], ["N", 0.8333, 0.5, 0.2367], ["N", 0.0, 0.8333, 0.2367], ["N", 1.0, 0.3333, 0.2367], ["H", 0.3333, 1.0, 0.2586], ["H", 0.1667, 0.1667, 0.2586], ["H", 0.3333, 0.5, 0.2586], ["H", 0.5, 0.8333, 0.2586], ["H", 0.6667, 0.6667, 0.2586], ["H", 0.6667, 0.1667, 0.2586], ["H", 0.8333, 0.5, 0.2586], ["H", 0.0, 0.8333, 0.2586], ["H", 1.0, 0.3333, 0.2586], ["O", 0.097, 0.1356, 0.853], ["N", 0.8663, 0.5069, 0.7455], ["O", 0.6803, 0.3338, 0.6406], ["O", 0.55, 0.2185, 0.6945], ["Ga", 0.9854, 0.8243, 0.7065], ["O", 0.3683, 0.21, 0.883], ["N", 0.2194, 0.6566, 0.7389], ["O", 0.3185, 0.3469, 0.7892], ["Ga", 0.3485, 0.3427, 0.6572], ["O", 0.52, 0.0157, 0.6423], ["O", 0.2216, 0.932, 0.8519], ["O", 0.4447, 0.5444, 0.7439], ["O", 0.8322, 0.154, 0.9595], ["O", 0.1729, 0.8435, 0.6433], ["Ga", 0.482, 0.8306, 0.9445], ["Zr", 0.393, 0.627, 0.8832], ["Zr", 0.3572, 0.6335, 0.7143], ["Ga", 0.4437, 0.3934, 0.819], ["Ga", 0.9441, 0.6667, 0.7688], ["Ga", 0.7336, 0.7082, 0.8156], ["Ga", 0.5553, 0.1738, 0.7697], ["O", 0.0195, 0.4843, 0.9627], ["Ga", 0.6413, 0.9707, 0.7256], ["O", 0.0073, 0.4886, 0.6407], ["Ga", 0.5192, 0.1732, 0.6577], ["O", 0.0234, 0.6814, 0.6905], ["O", 0.9948, 0.0441, 0.7943], ["O", 0.9332, 0.8107, 0.7459], ["Zr", 0.7803, 0.4585, 0.8309], ["O", 0.8843, 0.2023, 0.7883], ["Zr", 0.6861, 0.3709, 0.7191], ["O", 0.3763, 0.1911, 0.8238], ["O", 0.0599, 0.8462, 0.9], ["Ga", 0.1639, 0.1911, 0.7072], ["N", 0.8474, 0.8191, 0.8449], ["Ga", 0.8986, 0.7509, 0.8766], ["O", 0.3799, 0.6903, 0.7933], ["O", 0.9078, 0.5892, 0.8633], ["O", 0.7889, 0.0585, 0.8434], ["Ga", 0.5213, 0.6768, 0.7743], ["O", 0.8364, 0.6492, 0.9617], ["O", 0.1202, 0.7645, 0.7825], ["Ga", 0.3887, 0.3575, 0.7523], ["O", 0.8276, 0.6087, 0.8018], ["O", 0.5339, 0.7745, 0.8538], ["Ga", 0.1721, 0.3309, 0.8525], ["O", 0.3674, 0.8111, 0.6909], ["O", 0.3231, 0.6753, 0.9606], ["N", 0.6468, 0.2327, 0.8067], ["O", 0.5045, 0.4966, 0.641], ["O", 0.6473, 0.8499, 0.9607], ["O", 0.5359, 0.3214, 0.7522], ["Zr", 0.6397, 0.969, 0.8819], ["Ga", 0.2473, 0.1051, 0.8541], ["O", 0.4206, 0.9274, 0.811], ["Ga", 0.9712, 0.8013, 0.9381], ["O", 0.6799, 0.8425, 0.6419], ["O", 0.5328, 0.0744, 0.8636], ["O", 0.6089, 0.3603, 0.9038], ["Ga", 0.4004, 0.7712, 0.8288], ["Ga", 0.3103, 0.991, 0.9493], ["O", 0.7156, 0.8069, 0.7838], ["O", 0.8266, 0.8201, 0.6888], ["O", 0.6036, 0.4352, 0.8457], ["N", 0.1006, 0.009, 0.6934], ["Ga", 0.5154, 0.8562, 0.6637], ["Zr", 0.665, 0.5162, 0.9344], ["O", 0.5169, 0.6906, 0.6846], ["O", 0.3667, 0.429, 0.8517], ["Ga", 0.0522, 0.3546, 0.662], ["O", 0.7896, 0.9779, 0.9053], ["Ga", 0.1728, 0.006, 0.6575], ["O", 0.4653, 0.9735, 0.9625], ["Ga", 0.2076, 0.7167, 0.6677], ["Ga", 0.8561, 0.2067, 0.7504], ["O", 0.5121, 0.8111, 0.7429], ["Ga", 0.9248, 0.0056, 0.8348], ["Zr", 0.0062, 0.4789, 0.8807], ["O", 0.8916, 0.1825, 0.6424], ["O", 0.8564, 0.3839, 0.6941], ["Zr", 0.2394, 0.8359, 0.8854], ["O", 0.9531, 0.9522, 0.9576], ["O", 0.1629, 0.5239, 0.6861], ["O", 0.6793, 0.1624, 0.7398], ["O", 0.8843, 0.359, 0.8438], ["O", 0.2021, 0.2215, 0.7453], ["O", 0.8154, 0.6482, 0.64], ["O", 0.3532, 0.9991, 0.9113], ["Ga", 0.1456, 0.6488, 0.9477], ["O", 0.3252, 0.1512, 0.9611], ["O", 0.6415, 0.1177, 0.9127], ["Zr", 0.8497, 0.5045, 0.6622], ["O", 0.2636, 0.6946, 0.8571], ["O", 0.0373, 0.3445, 0.7455], ["O", 0.0167, 0.2107, 0.6896], ["O", 0.3456, 0.718, 0.6406], ["O", 0.8049, 0.6943, 0.9116], ["O", 0.136, 0.6437, 0.9078], ["Zr", 0.6625, 0.6605, 0.6678], ["Ga", 0.4798, 0.0995, 0.8275], ["N", 0.1424, 0.8179, 0.9581], ["N", 0.4597, 0.8082, 0.9051], ["Zr", 0.0315, 0.5127, 0.7243], ["O", 0.8296, 0.028, 0.7391], ["O", 0.3231, 0.3535, 0.6953], ["O", 0.8897, 0.367, 0.9097], ["O", 0.6792, 0.9835, 0.6873], ["O", 0.4053, 0.015, 0.7584], ["O", 0.7037, 0.5203, 0.6902], ["Zr", 0.8814, 0.0199, 0.6709], ["Ga", 0.791, 0.1958, 0.8206], ["O", 0.5277, 0.5048, 0.9612], ["Ga", 0.5096, 0.164, 0.8973], ["Ga", 0.8776, 0.9261, 0.7646], ["Ga", 0.7691, 0.2564, 0.9372], ["O", 0.5577, 0.5721, 0.8035], ["O", 0.0101, 0.0, 0.6396], ["Zr", 0.3085, 0.8172, 0.7703], ["Zr", 0.1027, 0.2607, 0.7823], ["Ga", 0.4902, 0.3998, 0.8794], ["O", 0.5078, 0.5468, 0.9011], ["Ga", 0.8154, 0.9874, 0.9434], ["N", 0.3452, 0.1708, 0.6439], ["O", 0.1711, 0.4388, 0.882], ["O", 0.1949, 0.3506, 0.6403], ["O", 0.692, 0.346, 0.9582], ["O", 0.1122, 0.3512, 0.8183]]}, "structure_after_r2scan": {"lattice_angstrom": [[9.567, 5.524, 0.0], [-9.567, 5.524, 0.0], [0.0, 0.0, 46.595]], "sites_fractional": [["Ga", 0.0053, 0.5005, 0.6005], ["Ga", 0.1713, 0.8352, 0.6031], ["Ga", 0.0027, 0.0032, 0.6006], ["Ga", 0.1724, 0.3369, 0.601], ["Ga", 0.3379, 0.6732, 0.6029], ["Ga", 0.3379, 0.1689, 0.6026], ["Ga", 0.5041, 0.5028, 0.6013], ["Ga", 0.6718, 0.8383, 0.602], ["Ga", 0.5051, 0.0024, 0.6027], ["Ga", 0.6714, 0.3359, 0.6011], ["Ga", 0.8364, 0.6704, 0.6009], ["Ga", 0.8417, 0.1709, 0.6041], ["N", 0.1695, 0.6696, 0.5885], ["N", 0.3374, 0.0017, 0.5888], ["N", 0.1722, 0.1698, 0.588], ["N", 0.3386, 0.5065, 0.5884], ["N", 0.5055, 0.8377, 0.5883], ["N", 0.5038, 0.3354, 0.5881], ["N", 0.6695, 0.6703, 0.5881], ["N", 0.8367, 0.0039, 0.5881], ["N", 0.6738, 0.1692, 0.589], ["N", 0.8383, 0.503, 0.5881], ["N", 0.0048, 0.8355, 0.5884], ["N", 0.0052, 0.3351, 0.5878], ["Ga", 0.1674, 0.6676, 0.5466], ["Ga", 0.3339, 0.0002, 0.5469], ["Ga", 0.1678, 0.1672, 0.5464], ["Ga", 0.3341, 0.5014, 0.5466], ["Ga", 0.5007, 0.8341, 0.5467], ["Ga", 0.5001, 0.3333, 0.5464], ["Ga", 0.6668, 0.6673, 0.5464], ["Ga", 0.8334, 0.0008, 0.5465], ["Ga", 0.6679, 0.1665, 0.547], ["Ga", 0.8339, 0.5003, 0.5463], ["Ga", 0.0011, 0.8336, 0.5465], ["Ga", 0.0002, 0.3328, 0.5463], ["N", 0.0, 0.5, 0.5327], ["N", 0.1667, 0.8333, 0.5327], ["N", 0.0, 0.0, 0.5327], ["N", 0.1667, 0.3333, 0.5327], ["N", 0.3333, 0.6667, 0.5327], ["N", 0.3333, 0.1667, 0.5327], ["N", 0.5, 0.5, 0.5327], ["N", 0.6667, 0.8333, 0.5327], ["N", 0.5, 0.0, 0.5327], ["N", 0.6667, 0.3333, 0.5327], ["N", 0.8333, 0.6667, 0.5327], ["N", 0.8333, 0.1667, 0.5327], ["Ga", 0.0, 0.5, 0.4907], ["Ga", 0.1667, 0.8333, 0.4907], ["Ga", 0.0, 0.0, 0.4907], ["Ga", 0.1667, 0.3333, 0.4907], ["Ga", 0.3333, 0.6667, 0.4907], ["Ga", 0.3333, 0.1667, 0.4907], ["Ga", 0.5, 0.5, 0.4907], ["Ga", 0.6667, 0.8333, 0.4907], ["Ga", 0.5, 0.0, 0.4907], ["Ga", 0.6667, 0.3333, 0.4907], ["Ga", 0.8333, 0.6667, 0.4907], ["Ga", 0.8333, 0.1667, 0.4907], ["N", 0.1667, 0.6667, 0.4769], ["N", 0.3333, 1.0, 0.4769], ["N", 0.1667, 0.1667, 0.4769], ["N", 0.3333, 0.5, 0.4769], ["N", 0.5, 0.8333, 0.4769], ["N", 0.5, 0.3333, 0.4769], ["N", 0.6667, 0.6667, 0.4769], ["N", 0.8333, 1.0, 0.4769], ["N", 0.6667, 0.1667, 0.4769], ["N", 0.8333, 0.5, 0.4769], ["N", 0.0, 0.8333, 0.4769], ["N", 1.0, 0.3333, 0.4769], ["Ga", 0.1667, 0.6667, 0.4349], ["Ga", 0.3333, 1.0, 0.4349], ["Ga", 0.1667, 0.1667, 0.4349], ["Ga", 0.3333, 0.5, 0.4349], ["Ga", 0.5, 0.8333, 0.4349], ["Ga", 0.5, 0.3333, 0.4349], ["Ga", 0.6667, 0.6667, 0.4349], ["Ga", 0.8333, 1.0, 0.4349], ["Ga", 0.6667, 0.1667, 0.4349], ["Ga", 0.8333, 0.5, 0.4349], ["Ga", 0.0, 0.8333, 0.4349], ["Ga", 1.0, 0.3333, 0.4349], ["N", 0.0, 0.5, 0.4212], ["N", 0.1667, 0.8333, 0.4212], ["N", 0.0, 0.0, 0.4212], ["N", 0.1667, 0.3333, 0.4212], ["N", 0.3333, 0.6667, 0.4212], ["N", 0.3333, 0.1667, 0.4212], ["N", 0.5, 0.5, 0.4212], ["N", 0.6667, 0.8333, 0.4212], ["N", 0.5, 0.0, 0.4212], ["N", 0.6667, 0.3333, 0.4212], ["N", 0.8333, 0.6667, 0.4212], ["N", 0.8333, 0.1667, 0.4212], ["Ga", 0.0, 0.5, 0.3792], ["Ga", 0.1667, 0.8333, 0.3792], ["Ga", 0.0, 0.0, 0.3792], ["Ga", 0.1667, 0.3333, 0.3792], ["Ga", 0.3333, 0.6667, 0.3792], ["Ga", 0.3333, 0.1667, 0.3792], ["Ga", 0.5, 0.5, 0.3792], ["Ga", 0.6667, 0.8333, 0.3792], ["Ga", 0.5, 0.0, 0.3792], ["Ga", 0.6667, 0.3333, 0.3792], ["Ga", 0.8333, 0.6667, 0.3792], ["Ga", 0.8333, 0.1667, 0.3792], ["N", 0.1667, 0.6667, 0.3655], ["N", 0.3333, 1.0, 0.3655], ["N", 0.1667, 0.1667, 0.3655], ["N", 0.3333, 0.5, 0.3655], ["N", 0.5, 0.8333, 0.3655], ["N", 0.5, 0.3333, 0.3655], ["N", 0.6667, 0.6667, 0.3655], ["N", 0.8333, 1.0, 0.3655], ["N", 0.6667, 0.1667, 0.3655], ["N", 0.8333, 0.5, 0.3655], ["N", 0.0, 0.8333, 0.3655], ["N", 1.0, 0.3333, 0.3655], ["H", 0.3333, 1.0, 0.3436], ["H", 0.1667, 0.1667, 0.3436], ["H", 0.3333, 0.5, 0.3436], ["H", 0.5, 0.8333, 0.3436], ["H", 0.6667, 0.6667, 0.3436], ["H", 0.6667, 0.1667, 0.3436], ["H", 0.8333, 0.5, 0.3436], ["H", 0.0, 0.8333, 0.3436], ["H", 1.0, 0.3333, 0.3436], ["Ga", 0.9952, 0.497, 0.0005], ["Ga", 0.157, 0.8281, 0.9998], ["Ga", 0.9915, 0.9909, 0.9978], ["Ga", 0.1614, 0.3308, 0.006], ["Ga", 0.3266, 0.665, 0.0005], ["Ga", 0.3322, 0.166, 0.9995], ["Ga", 0.5005, 0.4982, 0.9993], ["Ga", 0.6602, 0.83, 0.0004], ["Ga", 0.4927, 0.9957, 0.0015], ["Ga", 0.6655, 0.3327, 0.9978], ["Ga", 0.8293, 0.6616, 0.0004], ["Ga", 0.8284, 0.1628, 0.9995], ["N", 0.1622, 0.6648, 0.0146], ["N", 0.3258, 0.9958, 0.0144], ["N", 0.1592, 0.1613, 0.0125], ["N", 0.331, 0.498, 0.013], ["N", 0.4948, 0.829, 0.0145], ["N", 0.4992, 0.3315, 0.0134], ["N", 0.6642, 0.6666, 0.0139], ["N", 0.83, 0.9975, 0.013], ["N", 0.663, 0.1646, 0.0129], ["N", 0.8292, 0.4955, 0.0143], ["N", 0.994, 0.8311, 0.014], ["N", 0.9936, 0.3278, 0.0144], ["Ga", 0.1662, 0.6671, 0.0558], ["Ga", 0.332, 0.999, 0.0557], ["Ga", 0.1656, 0.1639, 0.0556], ["Ga", 0.335, 0.5014, 0.0559], ["Ga", 0.4997, 0.8331, 0.056], ["Ga", 0.5008, 0.333, 0.0551], ["Ga", 0.667, 0.6671, 0.0555], ["Ga", 0.8333, 0.9997, 0.0552], ["Ga", 0.6662, 0.1672, 0.0551], ["Ga", 0.8323, 0.4992, 0.0556], ["Ga", 0.9994, 0.833, 0.0555], ["Ga", 0.9977, 0.3328, 0.0564], ["N", 0.0, 0.5, 0.0695], ["N", 0.1667, 0.8333, 0.0695], ["N", 0.0, 0.0, 0.0695], ["N", 0.1667, 0.3333, 0.0695], ["N", 0.3333, 0.6667, 0.0695], ["N", 0.3333, 0.1667, 0.0695], ["N", 0.5, 0.5, 0.0695], ["N", 0.6667, 0.8333, 0.0695], ["N", 0.5, 0.0, 0.0695], ["N", 0.6667, 0.3333, 0.0695], ["N", 0.8333, 0.6667, 0.0695], ["N", 0.8333, 0.1667, 0.0695], ["Ga", 0.0, 0.5, 0.1115], ["Ga", 0.1667, 0.8333, 0.1115], ["Ga", 0.0, 0.0, 0.1115], ["Ga", 0.1667, 0.3333, 0.1115], ["Ga", 0.3333, 0.6667, 0.1115], ["Ga", 0.3333, 0.1667, 0.1115], ["Ga", 0.5, 0.5, 0.1115], ["Ga", 0.6667, 0.8333, 0.1115], ["Ga", 0.5, 0.0, 0.1115], ["Ga", 0.6667, 0.3333, 0.1115], ["Ga", 0.8333, 0.6667, 0.1115], ["Ga", 0.8333, 0.1667, 0.1115], ["N", 0.1667, 0.6667, 0.1252], ["N", 0.3333, 1.0, 0.1252], ["N", 0.1667, 0.1667, 0.1252], ["N", 0.3333, 0.5, 0.1252], ["N", 0.5, 0.8333, 0.1252], ["N", 0.5, 0.3333, 0.1252], ["N", 0.6667, 0.6667, 0.1252], ["N", 0.8333, 1.0, 0.1252], ["N", 0.6667, 0.1667, 0.1252], ["N", 0.8333, 0.5, 0.1252], ["N", 0.0, 0.8333, 0.1252], ["N", 1.0, 0.3333, 0.1252], ["Ga", 0.1667, 0.6667, 0.1672], ["Ga", 0.3333, 1.0, 0.1672], ["Ga", 0.1667, 0.1667, 0.1672], ["Ga", 0.3333, 0.5, 0.1672], ["Ga", 0.5, 0.8333, 0.1672], ["Ga", 0.5, 0.3333, 0.1672], ["Ga", 0.6667, 0.6667, 0.1672], ["Ga", 0.8333, 1.0, 0.1672], ["Ga", 0.6667, 0.1667, 0.1672], ["Ga", 0.8333, 0.5, 0.1672], ["Ga", 0.0, 0.8333, 0.1672], ["Ga", 1.0, 0.3333, 0.1672], ["N", 0.0, 0.5, 0.181], ["N", 0.1667, 0.8333, 0.181], ["N", 0.0, 0.0, 0.181], ["N", 0.1667, 0.3333, 0.181], ["N", 0.3333, 0.6667, 0.181], ["N", 0.3333, 0.1667, 0.181], ["N", 0.5, 0.5, 0.181], ["N", 0.6667, 0.8333, 0.181], ["N", 0.5, 0.0, 0.181], ["N", 0.6667, 0.3333, 0.181], ["N", 0.8333, 0.6667, 0.181], ["N", 0.8333, 0.1667, 0.181], ["Ga", 0.0, 0.5, 0.223], ["Ga", 0.1667, 0.8333, 0.223], ["Ga", 0.0, 0.0, 0.223], ["Ga", 0.1667, 0.3333, 0.223], ["Ga", 0.3333, 0.6667, 0.223], ["Ga", 0.3333, 0.1667, 0.223], ["Ga", 0.5, 0.5, 0.223], ["Ga", 0.6667, 0.8333, 0.223], ["Ga", 0.5, 0.0, 0.223], ["Ga", 0.6667, 0.3333, 0.223], ["Ga", 0.8333, 0.6667, 0.223], ["Ga", 0.8333, 0.1667, 0.223], ["N", 0.1667, 0.6667, 0.2367], ["N", 0.3333, 1.0, 0.2367], ["N", 0.1667, 0.1667, 0.2367], ["N", 0.3333, 0.5, 0.2367], ["N", 0.5, 0.8333, 0.2367], ["N", 0.5, 0.3333, 0.2367], ["N", 0.6667, 0.6667, 0.2367], ["N", 0.8333, 1.0, 0.2367], ["N", 0.6667, 0.1667, 0.2367], ["N", 0.8333, 0.5, 0.2367], ["N", 0.0, 0.8333, 0.2367], ["N", 1.0, 0.3333, 0.2367], ["H", 0.3333, 1.0, 0.2586], ["H", 0.1667, 0.1667, 0.2586], ["H", 0.3333, 0.5, 0.2586], ["H", 0.5, 0.8333, 0.2586], ["H", 0.6667, 0.6667, 0.2586], ["H", 0.6667, 0.1667, 0.2586], ["H", 0.8333, 0.5, 0.2586], ["H", 0.0, 0.8333, 0.2586], ["H", 1.0, 0.3333, 0.2586], ["O", 0.0924, 0.138, 0.8533], ["N", 0.8641, 0.5113, 0.7454], ["O", 0.6781, 0.3356, 0.6411], ["O", 0.5453, 0.2201, 0.6948], ["Ga", 0.9813, 0.8261, 0.7067], ["O", 0.3642, 0.2092, 0.8829], ["N", 0.2178, 0.6595, 0.7388], ["O", 0.3152, 0.3489, 0.7893], ["Ga", 0.3462, 0.3436, 0.6575], ["O", 0.5179, 0.0175, 0.6426], ["O", 0.2096, 0.9312, 0.8516], ["O", 0.4407, 0.5472, 0.7444], ["O", 0.8305, 0.1558, 0.9593], ["O", 0.1709, 0.8447, 0.6437], ["Ga", 0.4807, 0.8317, 0.9441], ["Zr", 0.3919, 0.628, 0.8826], ["Zr", 0.3567, 0.6371, 0.7147], ["Ga", 0.4414, 0.3967, 0.8189], ["Ga", 0.9399, 0.6698, 0.7687], ["Ga", 0.7306, 0.7118, 0.8156], ["Ga", 0.5511, 0.1761, 0.7698], ["O", 0.0196, 0.4869, 0.9627], ["Ga", 0.6379, 0.9743, 0.7256], ["O", 0.0032, 0.4886, 0.6409], ["Ga", 0.5167, 0.1751, 0.658], ["O", 0.02, 0.6833, 0.6907], ["O", 0.9911, 0.0476, 0.7945], ["O", 0.9304, 0.815, 0.7462], ["Zr", 0.7767, 0.4603, 0.8303], ["O", 0.881, 0.2059, 0.7881], ["Zr", 0.682, 0.3731, 0.7194], ["O", 0.373, 0.1932, 0.8241], ["O", 0.0568, 0.8471, 0.9002], ["Ga", 0.1607, 0.1927, 0.7074], ["N", 0.8436, 0.8221, 0.8451], ["Ga", 0.8964, 0.7531, 0.8762], ["O", 0.3756, 0.6929, 0.7931], ["O", 0.9046, 0.5914, 0.8631], ["O", 0.7849, 0.0607, 0.8434], ["Ga", 0.5185, 0.6806, 0.7745], ["O", 0.8334, 0.6498, 0.9615], ["O", 0.116, 0.7658, 0.7827], ["Ga", 0.3842, 0.3595, 0.7523], ["O", 0.8225, 0.6114, 0.8017], ["O", 0.5304, 0.7756, 0.8534], ["Ga", 0.1688, 0.3334, 0.8524], ["O", 0.3672, 0.8159, 0.6911], ["O", 0.3213, 0.6777, 0.9607], ["N", 0.6431, 0.2346, 0.8069], ["O", 0.5027, 0.4972, 0.6413], ["O", 0.6465, 0.8535, 0.9608], ["O", 0.5333, 0.3255, 0.7525], ["Zr", 0.6374, 0.9691, 0.8812], ["Ga", 0.2425, 0.1069, 0.8538], ["O", 0.4158, 0.9294, 0.811], ["Ga", 0.9682, 0.8014, 0.9379], ["O", 0.6778, 0.8445, 0.642], ["O", 0.5207, 0.0671, 0.8637], ["O", 0.6049, 0.3598, 0.9039], ["Ga", 0.3963, 0.7735, 0.8285], ["Ga", 0.307, 0.9904, 0.949], ["O", 0.7128, 0.8115, 0.784], ["O", 0.8229, 0.8219, 0.689], ["O", 0.6013, 0.4369, 0.8458], ["N", 0.0976, 0.0108, 0.6937], ["Ga", 0.5143, 0.8579, 0.6638], ["Zr", 0.6604, 0.518, 0.9335], ["O", 0.5142, 0.6913, 0.6845], ["O", 0.3631, 0.4286, 0.8519], ["Ga", 0.0499, 0.3567, 0.6622], ["O", 0.7882, 0.9804, 0.905], ["Ga", 0.1692, 0.007, 0.6577], ["O", 0.462, 0.973, 0.9625], ["Ga", 0.2077, 0.7197, 0.668], ["Ga", 0.8533, 0.2099, 0.7501], ["O", 0.5098, 0.8142, 0.7431], ["Ga", 0.9211, 0.0081, 0.8346], ["Zr", 0.0039, 0.482, 0.8801], ["O", 0.8891, 0.1829, 0.6426], ["O", 0.8521, 0.3855, 0.6945], ["Zr", 0.2361, 0.8395, 0.8845], ["O", 0.9498, 0.9528, 0.9578], ["O", 0.1608, 0.528, 0.6861], ["O", 0.6761, 0.1653, 0.74], ["O", 0.8791, 0.3597, 0.844], ["O", 0.1969, 0.2243, 0.7455], ["O", 0.8137, 0.6498, 0.6403], ["O", 0.3496, 0.9986, 0.9113], ["Ga", 0.144, 0.6505, 0.947], ["O", 0.3233, 0.1508, 0.9612], ["O", 0.6396, 0.1195, 0.9123], ["Zr", 0.8476, 0.5063, 0.6626], ["O", 0.2608, 0.6973, 0.8571], ["O", 0.0337, 0.3489, 0.7455], ["O", 0.014, 0.2127, 0.6898], ["O", 0.3444, 0.7198, 0.6407], ["O", 0.8016, 0.6955, 0.9114], ["O", 0.1337, 0.6477, 0.9075], ["Zr", 0.6603, 0.6618, 0.6679], ["Ga", 0.4761, 0.1016, 0.8272], ["N", 0.1396, 0.8185, 0.9583], ["N", 0.46, 0.8084, 0.905], ["Zr", 0.029, 0.5168, 0.7243], ["O", 0.8266, 0.0312, 0.7391], ["O", 0.3213, 0.354, 0.6956], ["O", 0.8898, 0.3714, 0.9097], ["O", 0.6777, 0.9851, 0.6875], ["O", 0.4003, 0.0185, 0.7583], ["O", 0.7006, 0.5223, 0.6905], ["Zr", 0.8786, 0.0222, 0.6711], ["Ga", 0.7875, 0.198, 0.8204], ["O", 0.5255, 0.5059, 0.9612], ["Ga", 0.5057, 0.1631, 0.8969], ["Ga", 0.8745, 0.9301, 0.7646], ["Ga", 0.7669, 0.2583, 0.9365], ["O", 0.553, 0.5771, 0.8042], ["O", 0.0073, 0.0007, 0.6398], ["Zr", 0.3042, 0.8203, 0.7702], ["Zr", 0.0991, 0.2644, 0.7824], ["Ga", 0.486, 0.3989, 0.8792], ["O", 0.505, 0.5461, 0.9012], ["Ga", 0.8139, 0.9899, 0.9428], ["N", 0.3426, 0.1719, 0.6443], ["O", 0.1693, 0.4427, 0.8818], ["O", 0.1925, 0.3513, 0.6406], ["O", 0.6904, 0.3468, 0.9582], ["O", 0.1094, 0.3556, 0.8184]]}, "definitions": "The barrier for holes is the channel's valence edge less the insulator's, and that for electrons is the insulator's conduction edge less the channel's. By our own rule, the glass's valence edge passes over one filled level for every 20 anions, which in oxides usually puts it 0.2 to 0.7 eV under the highest, and with nitrogen can put it further. Its conduction edge passes over up to as many empty levels that are spread over fewer than ten atoms.", "run_times": ["r²SCAN and HSE06 on the channel's crystal (4 atoms): 11 s on 16 vCPUs (Intel Xeon).", "melt, quench and vibrations of the glass with PET-MAD, 6 runs (113 atoms): 1,336 to 2,490 s each on 4 vCPUs (AMD EPYC, Intel Xeon).", "r²SCAN relaxation of the glass in the DFT code, 6 runs (113 atoms): 384 to 1,225 s each on 16 vCPUs (Intel Xeon).", "levels of the glass in the DFT code, once with HSE06 and twice with dielectric-dependent PBE0, 6 runs (113 atoms): 429 to 1,126 s each on 16 vCPUs (Intel Xeon).", "melt and quench of the insulator on the channel with PET-MAD, 10 runs (295 atoms): 810 to 1,778 s each on 16 vCPUs (AMD EPYC, Intel Xeon).", "r²SCAN relaxation of the stack in the DFT code, 10 runs (385 atoms): 361 to 1,089 s each on 16 vCPUs (Intel Xeon)."]}